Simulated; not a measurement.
{"formula": "ZrPtZn2", "space_group": "Cmcm", "property": "Bader charges", "method": {"name": "r²SCAN, with Bader's analysis of the density", "program": "our DFT code", "known_error": "In our tests on over 100 crystals, our DFT code's and VASP's mean charges of an element differed by 0.01 e in the median, and by about 0.3 e at most, in perchlorates, where our DFT code's match a calculation with all the electrons."}, "notes": ["A Bader charge is not an oxidation state: in a salt it's usually smaller, and in an alloy it also counts how the atoms share the space.", "Our own script averages the atoms' charges, and gives any maximum of the density on a bond between two like atoms of a non-metal or metalloid to those atoms.", "Electrons between the atoms, as in an electride, count as an atom's unless the density has a maximum there.", "The values leave out spin–orbit coupling."], "values": {"mean_charges_e": {"Zr": 1.67, "Pt": -1.62, "Zn": -0.02}, "mean_basin_volumes_Å3": {"Zr": 14.8, "Pt": 23.1, "Zn": 14.1}}, "structure": {"cell": {"a": 4.291, "b": 9.38, "c": 6.577}, "sites": [["Zr", "4c", 0, 0.085, 0.25], ["Pt", "4c", 0, 0.7909, 0.25], ["Zn", "8f", 0, 0.3752, 0.0567]], "relaxed_in": "r²SCAN", "starting_structure": "a calculated one from the Alexandria database"}, "ground_state": {"method": "r²SCAN", "program": "our DFT code", "energy_above_hull_meV_per_atom": 64, "magnetic_order": "none"}, "notes_on_the_results": {"notes": ["The remaining notes are on the crystal's structure and ground state.", "The crystal's relaxation began in space group P2_1/m with 8 atoms in the primitive cell, and ended within 0.03 Å of the higher symmetry of space group Cmcm."]}, "run_times": {"this_property": ["Our DFT code, r²SCAN single point with Bader charges (8 atoms, 720 k-points): 34 s on 16 vCPUs (Intel Xeon)."]}}